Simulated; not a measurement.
{"formula": "CaNiMoO(PO4)2", "space_group": "Pnma", "property": "magnetic ground state among collinear orders", "method": {"name": "r²SCAN+U (U = 2.4 eV on Ni and 2.7 eV on Mo)", "program": "dft", "known_error": "On oxides and halides with a U in our tests, it told rightly whether a magnet has a net moment or is an antiferromagnet in 158 of 184, missed measured ordered moments by 0.3 μB on average, and gave an order to 10 of 11 that really have none. Its competing phases and elements may have used any of our builds. Put on one zero, their energies agreed within 0.13 meV per atom in nine of ten, but about one magnetic run in fifty ended in another state."}, "notes": ["The moments are spins alone, and a site's is that within a sphere whose radius is about 0.4 of its atom's shortest bond. That holds only a third to three quarters of a 4d or 5d ion's spin.", "A label such as O2 counts that element's sites, in the structure's order.", "The gap in r²SCAN+U may be too narrow, but a U on Mo or W can also open a gap in a crystal that is really a metal."], "caution": "Some of these results are doubtful; see the notes after them.", "structure": {"cell": {"a": 14.204, "b": 6.56, "c": 7.449}, "sites": [["Ca", "4c", 0.2129, 0.25, 0.1027], ["Ni", "4a", 0, 0, 0], ["Mo", "4c", 0.1187, 0.25, 0.6479], ["P", "4c", 0.3143, 0.25, 0.6222], ["P", "4c", 0.4314, 0.25, 0.1529], ["O", "4c", 0.0087, 0.25, 0.4894], ["O", "4c", 0.0636, 0.25, 0.8713], ["O", "4c", 0.2388, 0.25, 0.469], ["O", "4c", 0.2485, 0.25, 0.7906], ["O", "4c", 0.4782, 0.25, 0.3365], ["O", "8d", 0.1277, 0.5545, 0.1205], ["O", "8d", 0.1351, 0.5672, 0.6305]], "relaxed_in": "r²SCAN+U (U = 2.4 eV on Ni and 2.7 eV on Mo)", "starting_structure": "a calculated one from the Materials Project"}, "values": {"magnetic_order": "ferrimagnetic", "kind_of_order_is_decided_in_this_method": true, "net_moment_μB_per_formula_unit": 0.0, "site_moments_μB": {"Ni": 1.7, "Mo": -0.96, "O2": 0.07, "O5": 0.05}, "list_of_orders": [{"order": "the ground state's order (spins opposed in none of the Ni–Ni pairs at 3.28 Å, all of the Mo–Ni pairs at 3.54 Å, none of the Mo–Mo pairs at 5.19 Å and all of the Mo–Ni pairs at 5.75 Å)", "energy_meV_per_magnetic_atom": -58}, {"order": "spins opposed in none of the Ni–Ni pairs at 3.28 Å, all of the Mo–Ni pairs at 3.54 Å, all of the Mo–Mo pairs at 5.19 Å and half of the Mo–Ni pairs at 5.75 Å", "energy_meV_per_magnetic_atom": -58}, {"order": "spins opposed in none of the Ni–Ni pairs at 3.28 Å, all of the Mo–Ni pairs at 3.54 Å, none of the Mo–Mo pairs at 5.19 Å and none of the Mo–Ni pairs at 5.75 Å", "energy_meV_per_magnetic_atom": -57}, {"order": "spins opposed in all of the Ni–Ni pairs at 3.28 Å, half of the Mo–Ni pairs at 3.54 Å, all of the Mo–Mo pairs at 5.19 Å and half of the Mo–Ni pairs at 5.75 Å", "energy_meV_per_magnetic_atom": -35}, {"order": "parallel spins", "energy_meV_per_magnetic_atom": 0}]}, "ground_state": {"method": "r²SCAN+U", "program": "dft", "energy_above_hull_meV_per_atom": 9}, "notes_on_the_results": {"notes": ["By their coarse meshes of k-points, the list's energies can be several meV off.", "Spins are parallel out to 3.28 Å, and opposed in all of the Mo–Ni pairs at 3.52 Å.", "This is the lowest state found from 32 collinear starts. The list's distances and energies, per Ni or Mo atom, are from rougher runs with fewer k-points, on the structure relaxed from parallel spins. With the two compared states relaxed and with the full k-points, this state lies 61 meV per Ni or Mo atom below parallel spins. The list leaves out further states, from −46 up.", "The electrons with a U may settle in several states, and this is the lowest that a search found in this cell."]}}